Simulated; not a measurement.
{"film": "amorphous In–Ga–Zn oxide (In:Ga:Zn = 3:1:2)", "defect": "one added H", "method": "Plane-wave PAW DFT in VASP 6.6.1, with the potentials In_d, Ga_d_GW, Zn, O and H, at 450 eV, in a periodic amorphous cell of about 72 metal atoms, made self-consistent at the one k-point (¼, ¼, ¼). Each run begins with a rough one in PBEsol, which in a charged cell gives a BRMIX warning, as it starts from neutral atoms. Every run is a single point at a structure that r²SCAN relaxed in our DFT code, in a cell that a learned potential had quenched. A defect's structure is a minimum from a search about one site. It needn't be the lowest there, nor its charge the stable one. The cell has one defect for about 100 O, and a uniform background cancels any charge. Its O are matched to the perfect film's by the least movement, which also names any vacant site, and a distance from the defect is from the nearest of that site and its H. r²SCAN and LAK are meta-GGAs, and HSE06 is a screened hybrid. A shift is a core electron's binding energy, as XPS sees it, less its element's mean in the perfect cell. An initial-state shift has no hole, and is that of the depth of r²SCAN's 1s level, for the metals too. A shift with the hole comes from the cost in total energy of taking an electron from one atom's O 1s, In 3d, Ga 2p or Zn 2p shell and out of the cell, while the valence electrons relax, without spin, and the atoms and the other core electrons are held. That cost less the 1s level's depth is set against its mean over eight O, or two atoms of that metal, drawn at random from the perfect cell, and the difference is added to the initial-state shift. A defect's cell is aligned with the perfect one on the levels of the half of the atoms that lie furthest from the defect. The atoms described are any hydroxyl's O, the nearest metal to any H on metal and, where electrons are trapped, the nearby metal or pair of metals whose spheres gain most s electrons in r²SCAN. Beside an H, those must also match the metals that hold the electrons in our DFT code. If that leaves no O or no metal, the most changed one is added, which is that within 4 Å whose 1s level the defect moves most, up or down. In, Ga and Zn count as bonded to O within 2.65, 2.35 and 2.5 Å, and to H within 2.45, 2.2 and 2.25, and H to O within 1.3. Sites with no such form, which can be most of them, give no value. Two sites that lead to one form count once, and a quantity is over those that have it in all its methods.", "film's_making": "The film is modelled by 7 cubic, periodic and stoichiometric cells of 168 atoms, with no surface and no hydrogen of their own. A learned potential cooled each from a melt, at 10 K/ps from 1,900 to 700 K, at no pressure. 1 more of this film's cells was dropped for beginning to crystallise. r²SCAN relaxed the cells to zero pressure, though a cube keeps a shear stress of about 1 GPa, and aged them: it put a vacancy (neutral, and +2) or a proton at each O, or a hydride beside each metal atom, relaxed, undid that and relaxed again, and kept any form that was over 0.04 eV lower with no O–O or metal–metal bond. A wider search can still find lower ones. A sputtered or ALD film isn't made so, and its structure may differ.", "known_errors": "An initial-state shift can have the wrong sign beside a defect: in our first 450 or so defects, r²SCAN's hole added 0.4 to 1.0 eV at a hydroxyl, and took 0.3 to 1.0 eV from a metal with trapped electrons, 0.2 ± 0.1 from a hydride's metal and 0.1 ± 0.2 from an O beside a vacancy. Beside a charged defect that was alone, with no free carriers, the shifts would be roughly 0.2 eV higher for each positive charge and lower for each negative one, which can be 100% of them, and that isn't added. The few drawn atoms leave the zero of the shifts with a hole unsure by about 0.04 eV, or 8% of a shift of 0.5 eV. In five defects' cells, a cutoff of 600 eV or four k-points moved r²SCAN's shifts by at most 0.01 eV, or 2% of their mean size. Between gases, such shifts were within about 5% of those of PySCF with all electrons, though each metal had only two or three gases. No larger cell was tried, and no second code has repeated a film.", "lab_check": "Against hydroxyls' measured O 1s shifts in eight crystalline hydroxides and oxyhydroxides, r²SCAN's were 14% (0.16 eV) off on average, mostly too small, which passes our bar of 25%. LAK's and HSE06's were 12% off. In amorphous InGaZnO₄, ZnGa₂O₄ and ZnAl₂O₄, seven separations of O 1s from a metal's line, less the same in that metal's own oxide, were 92% (0.23 eV) off in r²SCAN, which misses that bar, though the sources themselves scatter by 0.1 to 0.3 eV. The shifts of metal–metal bonds in GaSe and InSe had the right sign and were 33% too small, but are too few for a test. No shift at a vacancy or a hydride was checked.", "summary_of": "XPS shifts", "density_g/cm³": 6.19, "cells": 7, "the Ga 2p shift of a metal with a share of the trapped electrons at charge −1 (with two electrons trapped on metals), with the hole, in eV": {"values": 7, "how_many_of_those_are_of_a_form_that": {"is of a sort that in HSE06 is almost never as stable as charge +1, except in Ga-rich films with no In": 7, "is shallow in r²SCAN, and may ionise in a larger cell": 5, "lies over another that a wider search found at its site": 3, "leaves a lasting rearrangement of the film": 1}, "mean": {"r²SCAN": -0.63, "LAK": -0.69, "HSE06": -0.72}, "standard_deviation": {"LAK": 0.28, "HSE06": 0.32}, "least": {"r²SCAN": -1.02, "LAK": -1.06, "HSE06": -1.17}, "most": {"r²SCAN": -0.22, "LAK": -0.29, "HSE06": -0.22}}, "the Ga 2p shift of the most changed metal within 4 Å at charge +1, with the hole, in eV": {"values": 7, "how_many_of_those_are_of_a_form_that": {"leaves a lasting rearrangement of the film": 1, "lies over another that a wider search found at its site": 1, "relaxes to another structure in HSE06": 1}, "mean": {"r²SCAN": -0.01, "LAK": -0.01, "HSE06": -0.01}, "standard_deviation": {"LAK": 0.37, "HSE06": 0.37}, "least": {"r²SCAN": -0.48, "LAK": -0.5, "HSE06": -0.5}, "most": {"r²SCAN": 0.56, "LAK": 0.61, "HSE06": 0.58}, "mean_by_the_atom's_neighbours,_or_for_a_hydroxyl's_H_by_its_O's": {"4 O (4 values)": {"r²SCAN": 0.01, "LAK": 0.0, "HSE06": 0.02}, "5 O (3 values)": {"r²SCAN": -0.04, "LAK": -0.03, "HSE06": -0.05}}}, "the Ga 2p shift of the nearest metal to an H on metal at charge −1, with the hole, in eV": {"values": 5, "how_many_of_those_are_of_a_form_that": {"leaves a lasting rearrangement of the film": 1, "is of a sort that usually isn't the lowest at this charge": 5, "relaxes to another structure in HSE06": 1}, "mean": {"r²SCAN": -0.04, "LAK": -0.04, "HSE06": -0.05}, "standard_deviation": {"r²SCAN": 0.21, "LAK": 0.21, "HSE06": 0.24}, "least": {"r²SCAN": -0.31, "LAK": -0.32, "HSE06": -0.36}, "most": {"r²SCAN": 0.2, "LAK": 0.2, "HSE06": 0.21}}, "the In 3d shift of a metal with a share of the trapped electrons at charge −1 (with two electrons trapped on metals), with the hole, in eV": {"values": 34, "how_many_of_those_are_of_a_form_that": {"is shallow in r²SCAN, and may ionise in a larger cell": 25, "is of a sort that in HSE06 is almost never as stable as charge +1, except in Ga-rich films with no In": 34, "leaves a lasting rearrangement of the film": 18, "relaxes to another structure in HSE06": 6}, "mean": {"r²SCAN": -0.43, "LAK": -0.45, "HSE06": -0.51}, "standard_deviation": {"r²SCAN": 0.3, "LAK": 0.31, "HSE06": 0.33}, "least": {"r²SCAN": -1.15, "LAK": -1.18, "HSE06": -1.31}, "most": {"r²SCAN": 0.01, "LAK": 0.0, "HSE06": -0.03}, "mean_by_the_atom's_neighbours,_or_for_a_hydroxyl's_H_by_its_O's": {"3 O (10 values)": {"r²SCAN": -0.46, "LAK": -0.48, "HSE06": -0.54}, "4 O (16 values)": {"r²SCAN": -0.37, "LAK": -0.4, "HSE06": -0.44}, "5 O (8 values)": {"r²SCAN": -0.49, "LAK": -0.52, "HSE06": -0.59}}}, "the In 3d shift of the most changed metal within 4 Å at charge +1, with the hole, in eV": {"values": 11, "how_many_of_those_are_of_a_form_that": {"leaves a lasting rearrangement of the film": 1, "relaxes to another structure in HSE06": 1}, "mean": {"r²SCAN": 0.14, "LAK": 0.15, "HSE06": 0.15}, "standard_deviation": {"r²SCAN": 0.25, "LAK": 0.26, "HSE06": 0.26}, "least": {"r²SCAN": -0.36, "LAK": -0.36}, "most": {"r²SCAN": 0.58, "LAK": 0.61, "HSE06": 0.63}, "mean_by_the_atom's_neighbours,_or_for_a_hydroxyl's_H_by_its_O's": {"5 O (5 values)": {"r²SCAN": 0.17, "LAK": 0.18, "HSE06": 0.18}, "6 O (6 values)": {"r²SCAN": 0.11, "LAK": 0.13, "HSE06": 0.12}}}, "the In 3d shift of the nearest metal to an H on metal at charge −1, with the hole, in eV": {"values": 10, "how_many_of_those_are_of_a_form_that": {"is of a sort that usually isn't the lowest at this charge": 10, "leaves a lasting rearrangement of the film": 3}, "mean": {"r²SCAN": -0.08, "LAK": -0.08, "HSE06": -0.1}, "standard_deviation": {"r²SCAN": 0.19, "LAK": 0.2, "HSE06": 0.19}, "least": {"r²SCAN": -0.45, "LAK": -0.46, "HSE06": -0.5}, "most": {"r²SCAN": 0.19, "LAK": 0.21, "HSE06": 0.16}, "mean_by_the_atom's_neighbours,_or_for_a_hydroxyl's_H_by_its_O's": {"4 O and 1 H (4 values)": {"r²SCAN": 0.01, "LAK": 0.0, "HSE06": 0.0}, "5 O and 1 H (6 values)": {"r²SCAN": -0.14, "LAK": -0.14, "HSE06": -0.17}}}, "the O 1s shift of a hydroxyl's O at charge +1, with the hole, in eV": {"values": 29, "how_many_of_those_are_of_a_form_that": {"leaves a lasting rearrangement of the film": 4, "lies over another that a wider search found at its site": 2, "relaxes to another structure in HSE06": 2}, "mean": {"r²SCAN": 1.47, "LAK": 1.61, "HSE06": 1.48}, "standard_deviation": {"r²SCAN": 0.37, "LAK": 0.38, "HSE06": 0.38}, "least": {"r²SCAN": 0.76, "LAK": 0.85, "HSE06": 0.74}, "most": {"r²SCAN": 2.06, "LAK": 2.21, "HSE06": 2.1}, "mean_by_the_atom's_neighbours,_or_for_a_hydroxyl's_H_by_its_O's": {"In2 (3 values)": {"r²SCAN": 1.44, "LAK": 1.6, "HSE06": 1.46}, "In2Zn (9 values)": {"r²SCAN": 1.53, "LAK": 1.66, "HSE06": 1.54}, "In3 (6 values)": {"r²SCAN": 1.54, "LAK": 1.69, "HSE06": 1.57}}}, "the O 1s shift of a hydroxyl's O at charge −1 (with two electrons trapped on metals), with the hole, in eV": {"values": 28, "how_many_of_those_are_of_a_form_that": {"is shallow in r²SCAN, and may ionise in a larger cell": 20, "is of a sort that in HSE06 is almost never as stable as charge +1, except in Ga-rich films with no In": 28, "leaves a lasting rearrangement of the film": 11, "relaxes to another structure in HSE06": 3, "lies over another that a wider search found at its site": 3}, "mean": {"r²SCAN": 1.29, "LAK": 1.41, "HSE06": 1.28}, "standard_deviation": {"r²SCAN": 0.45, "LAK": 0.47, "HSE06": 0.48}, "least": {"r²SCAN": 0.42, "LAK": 0.48, "HSE06": 0.37}, "most": {"r²SCAN": 2.4, "LAK": 2.48, "HSE06": 2.4}, "mean_by_the_atom's_neighbours,_or_for_a_hydroxyl's_H_by_its_O's": {"In2Zn (8 values)": {"r²SCAN": 1.38, "LAK": 1.52, "HSE06": 1.37}, "InGa (5 values)": {"r²SCAN": 1.45, "LAK": 1.58, "HSE06": 1.45}, "InGaZn (3 values)": {"r²SCAN": 1.92, "LAK": 2.03, "HSE06": 1.92}, "InZn2 (3 values)": {"r²SCAN": 0.95, "LAK": 1.04, "HSE06": 0.93}}}, "the O 1s shift of the most changed O within 4 Å at charge −1, with the hole, in eV": {"values": 28, "how_many_of_those_are_of_a_form_that": {"is of a sort that usually isn't the lowest at this charge": 28, "leaves a lasting rearrangement of the film": 8, "relaxes to another structure in HSE06": 2}, "mean": {"r²SCAN": -0.23, "LAK": -0.23, "HSE06": -0.24}, "standard_deviation": {"r²SCAN": 0.33, "LAK": 0.34, "HSE06": 0.34}, "least": {"r²SCAN": -0.82, "LAK": -0.85, "HSE06": -0.86}, "most": {"r²SCAN": 0.31, "LAK": 0.33, "HSE06": 0.32}, "mean_by_the_atom's_neighbours,_or_for_a_hydroxyl's_H_by_its_O's": {"In2Ga (7 values)": {"r²SCAN": -0.16, "LAK": -0.15, "HSE06": -0.16}, "In2Zn (4 values)": {"r²SCAN": -0.54, "LAK": -0.55, "HSE06": -0.55}}}, "the Zn 2p shift of the most changed metal within 4 Å at charge +1, with the hole, in eV": {"values": 11, "how_many_of_those_are_of_a_form_that": {"leaves a lasting rearrangement of the film": 2, "lies over another that a wider search found at its site": 1}, "mean": {"r²SCAN": 0.12, "LAK": 0.14, "HSE06": 0.12}, "standard_deviation": {"r²SCAN": 0.34, "LAK": 0.36}, "least": {"r²SCAN": -0.49, "LAK": -0.53, "HSE06": -0.52}, "most": {"r²SCAN": 0.48, "LAK": 0.53, "HSE06": 0.49}, "mean_by_the_atom's_neighbours,_or_for_a_hydroxyl's_H_by_its_O's": {"4 O (7 values)": {"r²SCAN": 0.14, "LAK": 0.16, "HSE06": 0.15}, "5 O (4 values)": {"r²SCAN": 0.07, "LAK": 0.1, "HSE06": 0.08}}}, "the Zn 2p shift of the nearest metal to an H on metal at charge −1, with the hole, in eV": {"values": 13, "how_many_of_those_are_of_a_form_that": {"is of a sort that usually isn't the lowest at this charge": 13, "leaves a lasting rearrangement of the film": 4, "relaxes to another structure in HSE06": 1}, "mean": {"r²SCAN": 0.05, "LAK": 0.04, "HSE06": 0.03}, "standard_deviation": {"r²SCAN": 0.22, "LAK": 0.23, "HSE06": 0.24}, "least": {"r²SCAN": -0.36, "LAK": -0.37, "HSE06": -0.42}, "most": {"r²SCAN": 0.53, "LAK": 0.54, "HSE06": 0.55}, "mean_by_the_atom's_neighbours,_or_for_a_hydroxyl's_H_by_its_O's": {"3 O and 1 H (6 values)": {"r²SCAN": 0.01, "LAK": -0.01, "HSE06": 0.0}, "4 O and 1 H (7 values)": {"r²SCAN": 0.09, "LAK": 0.09, "HSE06": 0.07}}}, "the change from the perfect film in the mean initial-state shift of the O other than a hydroxyl's within 4 Å of the defect at charge +1, in eV": {"values": 29, "how_many_of_those_are_of_a_form_that": {"leaves a lasting rearrangement of the film": 4, "lies over another that a wider search found at its site": 2, "relaxes to another structure in HSE06": 2}, "mean": {"r²SCAN": 0.07}, "standard_deviation": {"r²SCAN": 0.09}, "least": {"r²SCAN": -0.08}, "most": {"r²SCAN": 0.26}}, "the change from the perfect film in the mean initial-state shift of the O other than a hydroxyl's within 4 Å of the defect at charge −1 (with two electrons trapped on metals), in eV": {"values": 28, "how_many_of_those_are_of_a_form_that": {"is shallow in r²SCAN, and may ionise in a larger cell": 20, "is of a sort that in HSE06 is almost never as stable as charge +1, except in Ga-rich films with no In": 28, "leaves a lasting rearrangement of the film": 11, "relaxes to another structure in HSE06": 3, "lies over another that a wider search found at its site": 3}, "mean": {"r²SCAN": -0.03}, "standard_deviation": {"r²SCAN": 0.14}}, "the change from the perfect film in the mean initial-state shift of the O within 4 Å of the defect at charge −1, in eV": {"values": 28, "how_many_of_those_are_of_a_form_that": {"is of a sort that usually isn't the lowest at this charge": 28, "leaves a lasting rearrangement of the film": 8, "relaxes to another structure in HSE06": 2}, "mean": {"r²SCAN": -0.1}, "standard_deviation": {"r²SCAN": 0.07}, "least": {"r²SCAN": -0.26}, "most": {"r²SCAN": 0.01}}, "the change from the perfect film in the number of the cell's O other than a hydroxyl's with an initial-state shift of over +0.8 eV at charge +1": {"values": 29, "how_many_of_those_are_of_a_form_that": {"leaves a lasting rearrangement of the film": 4, "lies over another that a wider search found at its site": 2, "relaxes to another structure in HSE06": 2}, "mean": {"r²SCAN": 0.14}, "standard_deviation": {"r²SCAN": 1.25}, "least": {"r²SCAN": -2.0}, "most": {"r²SCAN": 4.0}}, "the change from the perfect film in the number of the cell's O other than a hydroxyl's with an initial-state shift of over +0.8 eV at charge −1 (with two electrons trapped on metals)": {"values": 28, "how_many_of_those_are_of_a_form_that": {"is shallow in r²SCAN, and may ionise in a larger cell": 20, "is of a sort that in HSE06 is almost never as stable as charge +1, except in Ga-rich films with no In": 28, "leaves a lasting rearrangement of the film": 11, "relaxes to another structure in HSE06": 3, "lies over another that a wider search found at its site": 3}, "mean": {"r²SCAN": -0.04}, "standard_deviation": {"r²SCAN": 1.17}, "least": {"r²SCAN": -2.0}, "most": {"r²SCAN": 3.0}}, "the change from the perfect film in the number of the cell's O with an initial-state shift of over +0.8 eV at charge −1": {"values": 28, "how_many_of_those_are_of_a_form_that": {"is of a sort that usually isn't the lowest at this charge": 28, "leaves a lasting rearrangement of the film": 8, "relaxes to another structure in HSE06": 2}, "mean": {"r²SCAN": -0.21}, "standard_deviation": {"r²SCAN": 0.83}, "least": {"r²SCAN": -2.0}, "most": {"r²SCAN": 1.0}}}